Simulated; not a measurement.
{"formula": "LaAgMgFeO6", "space_group": "Pc", "property": "band gap", "method": {"name": "HSE06, without phonons or spin–orbit coupling", "program": "dft", "known_error": "In our tests on 44 magnetic insulators of 3d metals, HSE06 missed the measured gap, mostly an edge of absorption, by 0.7 eV on average, and was usually too wide."}, "notes": ["Whether the gap is direct is judged in the zone of the magnetic cell, which is twice as large as the crystal's primitive cell and folds its bands.", "HSE06 can hold up moments and open a false gap in a compound that is really a metal, as many with one d electron or a mixed valence are.", "The remaining notes are on the crystal's structure and ground state.", "r²SCAN+U can choose the wrong magnetic order, or give one to a crystal that really has none."], "structure": {"cell": {"a": 5.18, "b": 5.461, "c": 9.86, "beta": 120.49}, "sites": [["Ag", "2a", 0, 0.2448, 0], ["La", "2a", 0.2398, 0.1907, 0.7511], ["Mg", "2a", 0.8108, 0.3163, 0.2603], ["Fe", "2a", 0.5161, 0.2637, 0.5011], ["O", "2a", 0.1446, 0.0615, 0.439], ["O", "2a", 0.1967, 0.476, 0.9176], ["O", "2a", 0.4775, 0.2251, 0.3087], ["O", "2a", 0.6146, 0.3138, 0.7036], ["O", "2a", 0.7799, 0.0481, 0.0858], ["O", "2a", 0.8571, 0.4831, 0.5758]], "relaxed_in": "r²SCAN+U (U = 2.5 eV on Fe)", "starting_structure": "a calculated one from the Materials Project"}, "values": {"band_gap_eV": 1.37, "gap_type": "direct", "least_direct_gap_eV": 1.37, "sizes_of_the_largest_moments_within_atomic_spheres_μB": {"Fe": 3.24}}, "ground_state": {"method": "r²SCAN+U", "program": "dft", "energy_above_hull_meV_per_atom": 138, "band_gap_eV": 0.51, "magnetic_order": "antiferromagnetic"}, "run_times": {"this_property": ["HSE06 single point with band energies (40 atoms, 16 k-points, bands at 5 k-points, spin-polarised): 82 s on 32 vCPUs (AMD EPYC)."]}}